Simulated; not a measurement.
{"formula": "Cu2ZnGeTe4", "space_group": "I-4", "property": "electric field gradients and quadrupole couplings", "method": {"name": "r²SCAN+rVV10", "program": "dft", "known_error": "In our tests on 74 crystals, 83 quadrupole couplings of various elements lay typically 10% from the measured ones, and within 25% four times in five, though small ones can be far off."}, "notes": ["The gradients are for atoms at rest. Vzz is the tensor's principal value of largest size. A coupling is the size of eQVzz/h, for the isotope's tabulated quadrupole moment Q (Stone, IAEA, INDC(NDS)-0833, 2021). A site's number counts its element's sites in the structure's order.", "Spin–orbit coupling is left out, which can move the gradients at and beside Te. In our tests it moved some heavy elements' by next to nothing, and Bi's in Bi₂Se₃ by over half.", "The remaining notes are on the crystal's structure and ground state.", "r²SCAN+rVV10 puts Cu's and Ag's filled d levels too high, so such a compound's gap is typically 0.6 to 1.1 eV too narrow, and can close."], "caution": "Some of these results are doubtful; see the notes after them.", "structure": {"cell": {"a": 5.992, "c": 11.922}, "sites": [["Cu", "2a", 0, 0, 0], ["Cu", "2c", 0, 0.5, 0.25], ["Zn", "2b", 0, 0, 0.5], ["Ge", "2d", 0, 0.5, 0.75], ["Te", "8g", 0.239, 0.2491, 0.1236]], "relaxed_in": "r²SCAN+rVV10", "starting_structure": "a calculated one from the Materials Project"}, "values": {"sites": {"Cu1": {"Vzz_1e21_V_per_m2": -0.77, "asymmetry": 0.0, "Vzz_axis": "along c", "isotope": "63Cu", "quadrupole_coupling_size_MHz": 4.1, "highest_NQR_line_MHz": 2.05}, "Cu2": {"Vzz_1e21_V_per_m2": 1.36, "asymmetry": 0.0, "Vzz_axis": "along c", "isotope": "63Cu", "quadrupole_coupling_size_MHz": 7.23, "highest_NQR_line_MHz": 3.61}, "Zn": {"Vzz_1e21_V_per_m2": -0.15, "asymmetry": 0.0, "isotope": "67Zn", "quadrupole_coupling_size_MHz": 0.428, "highest_NQR_line_MHz": 0.128}, "Ge": {"Vzz_1e21_V_per_m2": -0.01}, "Te": {"Vzz_1e21_V_per_m2": 43.7, "asymmetry": 0.25}}}, "ground_state": {"method": "r²SCAN+rVV10", "program": "dft", "energy_above_hull_meV_per_atom": 11, "magnetic_order": "none"}, "notes_on_the_results": {"notes": ["By Löwdin's projections, Cu1's d orbitals hold 9.82 electrons, and dxy + dx²−y² − (dxz + dyz)/2 − dz² is −0.01, with z along the axis of Vzz; Cu2's d orbitals hold 9.83 electrons, and dxy + dx²−y² − (dxz + dyz)/2 − dz² is +0.02, with z along the axis of Vzz. These counts move charge from anions to cations, so they compare only between sites with like neighbours, and to about 0.03 electron. A positive imbalance makes Vzz more positive, but uneven p orbitals, which aren't counted, often outweigh it.", "At Zn, Ge and Te, a coarser mesh of k-points may change the gradient by up to a quarter, or by 0.04 × 10²¹ V/m² where it is small.", "At Ge the asymmetry comes out as 0.00, and 73Ge's coupling and highest NQR line as 0.052 and 0.009 MHz. Only Vzz is given as a value, and it shows only that the gradient is near zero, since in a metal so small a one may be mostly the k-mesh's noise."]}, "run_times": {"this_property": ["r²SCAN+rVV10 single point with electric field gradients, 2 runs (8 atoms): 39 s (864 k-points) and 75 s (2,000 k-points) on 16 vCPUs (AMD EPYC).", "r²SCAN+rVV10 single point (8 atoms, 432 k-points): 27 s on 16 vCPUs (Intel Xeon).", "Together these used 38 vCPU-minutes."]}}